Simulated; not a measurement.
{"property": "XPS core-level shifts at a defect", "host": "α-quartz SiO₂", "formula": "SiO2", "space_group": "P3_221", "defect": "Ag on a site of Si", "symbol": "Ag_Si(-1)", "charge": -1, "series": ["Core-level shifts of the host's atoms around a guest on a site of Si in α-quartz SiO₂"], "method": "Every value is calculated by DFT, and not measured, in the plane-wave PAW program VASP 6.6.1. The cell has 144 sites, on a lattice from r²SCAN in our DFT code, with one mean-value k-point, a cutoff of 410 eV and the PAW files Ag, O and Si_GW. The start is the lowest state of this charge in an earlier search of many sites, shapes and spins, in r²SCAN and HSE06. Its relaxation is in the meta-GGA r²SCAN, as a closed shell. That state's bonds, charges and core levels are used to choose at most three atoms, within 5.5 Å of the defect. On that structure, r²SCAN, the screened hybrid HSE06 and the GGA PBEsol give each one's binding energy as the difference of two total energies (ΔSCF), without and with a whole core hole. Its electron leaves the cell, the valence electrons relax, and the atoms and the other core electrons are held. The hole has no spin, and there is no spin–orbit coupling. Such an energy holds a constant of the PAW file, so only its shift is given, from a reference in the same supercell. Our own code aligns each cell with the perfect one by its far atoms' core levels, and takes out the potential of a charged defect's images, as Kumagai and Oba's point charges (Phys. Rev. B 89, 195205) in the crystal's calculated static permittivity. Bader charges are from critic2, with the smooth valence density summed in the whole density's basins, so they can differ from all-electron ones. The warm-ups start from neutral atoms' density, which in a charged cell draws a harmless warning from VASP's mixer (BRMIX).", "definitions": "A positive shift is to a higher binding energy. It's that between two peaks of one sample, with one Fermi level, in the limit of few defects. A defect that moves the Fermi level also moves all the peaks together, which isn't counted. A charged defect's own potential is counted, with no screening by free carriers or by a nearby defect of the other sign. The initial-state part is from the Kohn–Sham core level in the ground state, and the screening part is the rest, which is negative where the electrons screen the hole better than at the reference. The final state is the one that an SCF with a closed shell reached, and there are no satellites, widths or intensities. Few atoms lie beside a dilute defect, so a shift doesn't show that its peak could be seen. A small v is a vacancy.", "lab_check": "This method missed its lab check, whose mark was a mean miss of 25%. On 36 shifts of a host's atom with one or two known bonds changed, r²SCAN's mean miss was 0.63 eV, or 56% of the measured shifts' mean size (59% in HSE06 and 52% in PBEsol). Of the 34 that were measured at 0.3 eV or more, it gave 33 the right sign and 1 almost no shift, but it gave the smaller shift of Si–H in silicon the wrong sign. All are lines of O, C, Si, Ge or As, so no metal's line was checked, and none was measured at a lone defect in a bulk crystal. They are of the same bond at a surface, at an interface or in a film, where its strain, screening and charge differ. Our shift was too large in 13 of the 14 where our defect was charged (mostly O–H), and too small in 15 of the 22 where it was neutral. On 6 shifts between two forms of a guest, mostly in heavily doped or implanted samples, r²SCAN's mean miss was 2.55 eV (89%), with every sign right. Most of that miss is from two shifts in SiO₂ between forms of opposite charge, which it made about 2.5 times too large.", "known_error": "In our tests in r²SCAN, a cell about twice as large moved 35 shifts at 16 charged defects by a mean 0.02 eV (1.5% of their mean size) and at most 0.08, and 12 shifts at 6 neutral ones by a mean 0.04 eV (6%) and at most 0.15, at a deep defect in silicon. A cutoff of 600 eV with harder PAW files for the light elements moved 20 shifts by a mean 0.01 eV (0.7%). Like atoms' core levels in the perfect cells differ by up to 0.04 eV, and mostly by under 0.01, so a shift of under 0.1 eV means little. Searching 47 defects again, with three times the random moves, found a state that was over 0.1 eV lower at 5 of their 154 stable charges (3%), all in oxides.", "notes": ["Ag's own line isn't given, as this defect is the reference for Ag's other forms in this crystal.", "In our tests on a few gas molecules, the frozen core of this PAW file for Si made Si 2p shifts about 10% larger than all-electron ΔSCF's in PySCF with bonds to F or Cl, and about 20% with bonds to O."], "lines": [{"line": "O 1s", "atom": "O4", "which": "the O whose bonds the defect changes most, or one of several such, which is on or near a site of its own, 2.0 Å from the nearest part of the defect", "neighbours_in_r²SCAN": "1 Si at 1.60 Å and 1 Ag at 1.97 Å", "Bader_charge_in_r²SCAN_e": -1.3, "against": "the line of O in the perfect crystal", "shift_eV": {"r²SCAN": -2.92, "HSE06": -2.88, "PBEsol": -2.77}, "agreement_between_methods": "The three methods agree on the sign. They span 0.15 eV, or 5% of their mean size.", "parts_in_r²SCAN_eV": {"initial_state": -1.61, "screening": -1.31}, "alignment_and_images_included_in_r²SCAN_eV": -0.68, "reference_sites_in_r²SCAN": [{"neighbours": "2 Si at 1.61 to 1.62 Å", "Bader_charge_e": -1.62}]}, {"line": "Si 2p", "atom": "Si9", "which": "of the Si at and around the defect, the one with the largest initial-state shift, which is on or near a site of its own, 3.3 Å from the nearest part of the defect", "neighbours_in_r²SCAN": "4 O at 1.59 to 1.64 Å", "Bader_charge_in_r²SCAN_e": 3.21, "against": "the line of Si in the perfect crystal", "shift_eV": {"r²SCAN": -1.52, "HSE06": -1.52, "PBEsol": -1.48}, "agreement_between_methods": "The three methods agree on the sign. They span 0.04 eV, or 3% of their mean size.", "parts_in_r²SCAN_eV": {"initial_state": -1.26, "screening": -0.26}, "alignment_and_images_included_in_r²SCAN_eV": -0.66, "reference_sites_in_r²SCAN": [{"neighbours": "4 O at 1.61 to 1.62 Å", "Bader_charge_e": 3.23}]}], "structure_in_r²SCAN": {"shape": "One Ag lies on a 4-fold site of Si, with 4 O at 1.95 to 1.97 Å.", "largest_force_eV_per_Å": 0.04, "triplet_above_the_closed_shell_at_this_structure_and_k_point_eV": 1.35, "nearest_and_most_shifted_atoms": {"columns": "atom, x, y and z (Å from the defect's middle), Bader charge (e), and initial-state shift (eV; O 1s and Si 2p) from its own site in the perfect crystal, or for one of the defect's own atoms from its reference", "rows": ["Ag1 0.000 0.000 0.000 +1.25 –", "O2 -1.339 -1.308 0.548 -1.31 -1.62", "O3 1.804 0.505 -0.546 -1.31 -1.63", "O4 -0.819 0.095 -1.787 -1.30 -1.61", "O5 0.326 0.755 1.788 -1.30 -1.60", "Si6 1.079 2.154 2.011 +3.21 -1.23", "Si7 -2.407 0.144 -2.010 +3.21 -1.23", "Si8 -1.726 -2.038 1.904 +3.21 -1.26", "Si9 2.630 0.476 -1.901 +3.21 -1.26", "O10 1.832 2.887 0.773 -1.61 -0.88", "O11 -3.419 -0.141 -0.773 -1.61 -0.88", "O12 -0.637 -2.631 -2.402 -1.61 -0.84", "O13 2.602 -0.764 2.405 -1.61 -0.84", "O14 2.521 -0.858 -2.839 -1.62 -0.78", "O15 -0.520 -2.613 2.845 -1.62 -0.78", "O16 2.246 1.731 -2.847 -1.62 -0.88"]}, "primitive_cell_Å": ["4.9192 0.0000 0.0000", "-2.4596 4.2602 0.0000", "0.0000 0.0000 5.4160"], "supercell_matrix": [[-2, 1, 0], [-2, -3, 0], [2, 1, 2]], "nearest_image_Å": 13}, "run_times": ["r²SCAN relaxation in VASP, with core levels and a triplet's single point (144 atoms): 2,493 s on 16 vCPUs (AMD EPYC).", "r²SCAN relaxation of the perfect cell in VASP, with core levels and Bader charges (144 atoms): 271 s on 16 vCPUs (Intel Xeon).", "r²SCAN single point in VASP, and its Bader charges in critic2, 2 runs (144 atoms): 191 to 256 s each on 16 vCPUs (AMD EPYC).", "r²SCAN single points without a core hole and with each, in VASP, from a semilocal warm-up, 3 runs (144 atoms): 248 to 542 s each on 16 vCPUs (AMD EPYC, Intel Xeon).", "HSE06 single point without a core hole, in VASP, from a semilocal warm-up, 2 runs (144 atoms): 608 to 674 s each on 16 vCPUs (AMD EPYC).", "HSE06 single point with a core hole, in VASP, from a semilocal warm-up, 4 runs (144 atoms): 685 to 1,044 s each on 16 vCPUs (AMD EPYC).", "PBEsol single points without a core hole and with each, in VASP, from a semilocal warm-up, 3 runs (144 atoms): 152 to 216 s each on 16 vCPUs (AMD EPYC).", "PBEsol single point without a core hole, in VASP, from a semilocal warm-up (144 atoms): 74 s on 16 vCPUs (Intel Xeon)."]}